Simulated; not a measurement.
{"formula": "Rb3Dy2TmS6", "space_group": "C2/m", "property": "relaxed structure and formation energy", "method": {"name": "r²SCAN+rVV10", "program": "our DFT code"}, "notes": ["A learned potential took the relaxation's first steps, and DFT finished it. No distortion of lower symmetry was looked for, except any that an order of spins or orbitals brings, so the crystal may be unstable against one.", "The hull is built from a list of measured and predicted phases of these elements, in the same method. Most of those were relaxed by a learned potential and then loosely by DFT, which in a few left the potential's cell as it was.", "A label such as Rb1 counts that element's sites, in the structure's order.", "The formation energy is relative to bcc Rb, hcp Dy (taken without spin, though weak 5d moments would lower that metal by about 20 meV per atom in r²SCAN with 4f frozen), hcp Tm (taken without spin, though weak 5d moments would lower that metal by about 25 meV per atom in r²SCAN with 4f frozen) and orthorhombic S₈.", "Our list of phases has no other structure of this formula, so none was compared.", "Dy and Tm are calculated as trivalent, with their 4f electrons held in the core, so those moments and levels are left out. Their PAW files are pslibrary's, regenerated with an added f projector that was set by agreement with VASP.", "Holding 4f in the core leaves false steps in formation energy from one lanthanide to the next. The energy above the hull mostly cancels these steps. A frozen 4f shell overstates the lanthanides' contraction. In our r²SCAN tests against measured cells, insulators' volumes were typically 2% too large with Pr or Nd and 1 to 2% too small with Dy to Tm, against 0.5% too large with Y, La or Lu. Tm's empty 4f level may really lie below the conduction band, and narrow the gap.", "The gap in r²SCAN+rVV10 is usually too narrow, unless a real 4f level lies inside it."], "values": {"formation_energy_eV_per_atom": -2.182, "energy_above_hull_meV_per_atom": 0, "band_gap_eV": 2.61, "gap_is_direct": false, "least_direct_gap_eV": 3.01, "density_g_per_cm3": 4.91, "volume_Å3_per_atom": 26.57, "magnetic_order_without_4f_moments": "none", "dimensions_of_bonding": 3, "is_polar": false, "nearest_neighbours_Å": {"Tm–S": 2.72, "Dy–S": 2.75, "Rb–S": 3.28}, "neighbours": {"Rb1": "6 S (4 at 3.28 and 2 at 3.31 Å) [RbS₆ octahedron, angles 75 to 105°]", "Rb2": "6 S (2 at 3.28, 2 at 3.29 and 2 at 3.30 Å) [RbS₆ octahedron, angles 74 to 105°]", "Dy": "6 S at 2.75 Å [DyS₆ octahedron, angles 85 to 94°]", "Tm": "6 S at 2.72 Å [TmS₆ octahedron, angles 86 to 94°]", "S1": "1 Tm at 2.72 Å, 2 Dy at 2.75 Å and 3 Rb (2 at 3.29 and 1 at 3.31 Å)", "S2": "1 Tm at 2.72 Å, 2 Dy at 2.75 Å and 3 Rb (2 at 3.28 and 1 at 3.30 Å)"}, "lowest_mixture_of_other_formulas": [{"formula": "RbDyS2", "space_group": "R-3m", "share_of_atoms": 0.667, "formation_energy_eV_per_atom": -2.182, "structure_is_from": "the Materials Project"}, {"formula": "RbTmS2", "space_group": "R-3m", "share_of_atoms": 0.333, "formation_energy_eV_per_atom": -2.182, "structure_is_from": "the Materials Project"}], "energy_above_that_mixture_meV_per_atom": 0}, "structure": {"cell": {"a": 6.957, "b": 12.05, "c": 7.952, "beta": 106.96}, "sites": [["Rb", "2a", 0, 0, 0], ["Rb", "4g", 0, 0.3326, 0], ["Dy", "4h", 0, 0.1666, 0.5], ["Tm", "2d", 0, 0.5, 0.5], ["S", "4i", 0.2345, 0, 0.6931], ["S", "8j", 0.2292, 0.335, 0.6928]], "relaxed_in": "r²SCAN+rVV10", "before_relaxation": {"source": "a calculated one from the Alexandria database", "space_group": "C2/m", "cell": {"a": 7.035, "b": 12.186, "c": 8.034, "beta": 106.97}, "sites": [["Rb", "2a", 0, 0, 0], ["Rb", "4g", 0, 0.3328, 0], ["Dy", "4h", 0, 0.1666, 0.5], ["Tm", "2d", 0, 0.5, 0.5], ["S", "4i", 0.2336, 0, 0.6912], ["S", "8j", 0.2287, 0.3349, 0.691]]}}, "notes_on_the_results": {"notes": ["Through its 6 S, Dy shares edges with 3 Dy and 3 Tm. Through its 6 S, Tm shares edges with 6 Dy. That count leaves out Rb.", "No moments survive from a start with parallel spins.", "The band gap is indirect, from Γ to the zone-boundary point k = (0, 1, 0). The least direct gap lies at a point near k = (0.5, 0.39, −0.5). Here k is in the reciprocal axes of the conventional cell."], "on_the_method": {"known_error": "On compounds with a large volume per atom in our tests, it missed measured formation enthalpies by 0.06 eV per atom and volumes by 1.7% on average. Its competing phases and elements may have used any of our builds. Put on one zero, their energies agreed within 0.13 meV per atom in nine of ten, but about one magnetic run in fifty ended in another state."}}, "run_times": {"relaxation_and_ground_state": ["The learned potential PET-OMat, first guess at the structure, which DFT may not use (12 atoms): 7 s on 4 vCPUs (AMD EPYC).", "Our DFT code, r²SCAN+rVV10 single point (12 atoms, 30 k-points, spin-polarised): 15 s on 4 vCPUs (Intel Xeon).", "Our DFT code, r²SCAN+rVV10 single point (12 atoms, 135 k-points): 10 s on 16 vCPUs (Intel Xeon).", "Our DFT code, r²SCAN+rVV10 relaxation (12 atoms, 30 k-points, 5 steps): 9 s on 16 vCPUs (Intel Xeon).", "Our DFT code, r²SCAN+rVV10 single point with band energies (12 atoms, 30 k-points, bands at 77 k-points): 8 s on 16 vCPUs (Intel Xeon).", "Our DFT code, r²SCAN+rVV10 single point with band energies, 2 runs (12 atoms, 30 k-points): 22 s (bands at 18 k-points) and 23 s (bands at 27 k-points) on 4 vCPUs (Intel Xeon).", "Together these used 12 vCPU-minutes."]}}